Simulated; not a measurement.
{"subject": "ZnO with Si on 1.39% of the Zn sites (5.9×10²⁰ cm⁻³)", "series": ["Dopants on 1.39% of the Zn sites of ZnO (5.9×10²⁰ cm⁻³)", "Si on Zn in ZnO"], "host": {"name": "ZnO", "space_group": "P6_3mc", "conventional_vectors_ang": {"a": [3.235, 0.0, 0.0], "b": [-1.618, 2.802, 0.0], "c": [0.0, 0.0, 5.212]}, "about": "Its lattice was relaxed beforehand in our DFT code, with r²SCAN.", "conduction_edge_at": "Γ", "valence_edge_at": "Γ"}, "cell": {"about": "One neutral dopant in a periodic cell with the undoped lattice, so the dopants form an ordered array, all of them substitutional, with no pairs, clusters or compensating defects. It doesn't show whether so much can be dissolved, or how much of it would be active in a real sample. In particular, one neutral dopant can't form a negative DX centre by taking another's electron.", "formula": "Zn71O72Si", "nearest_dopants_apart_ang": 11.2, "vectors_ang": [[-9.706, -5.604, 0.0], [-9.706, 5.604, 0.0], [0.0, 0.0, -15.635]]}, "structure": {"method": "r²SCAN in VASP 6.6.1 (our patched build), on a k-mesh of 3×3×3, through Γ, with our own optimiser. PBEsol first relaxed 6 starts with no symmetry in a cell of 72 atoms: the dopant on its site, with its neighbours moved out or in, with a bond broken in either of two ways, and shaken. r²SCAN then relaxed the lowest few there, each with the symmetry that it nearly had, and the best once more with no symmetry and a bond stretched. That search was repeated in a cell of 32 atoms, where free electrons cost more, and its best form, if new, was tried too. The lowest, and up to five others that might be lower at this concentration, were then relaxed in this cell. A form with less symmetry is taken only if it's lower by about 0.03 eV. In r²SCAN, a dopant whose valence differs from the replaced atom's began with a moment, and unless one is given lost it, or was lower without it. A hybrid's own relaxation, which wasn't run, might trap a carrier that this leaves free.", "known_error": "The search can miss a lower form for a dopant with two or more spare electrons. ", "site": "Zn site, beside 4 O", "point_group": "3m", "keeps_the_site's_symmetry": true, "dopant's_move_ang": 0.01, "bonds_ang": ["O 1.662", "O 1.662", "O 1.662", "O 1.663"], "the_replaced_atom's_bonds_ang": ["O 1.971", "O 1.971", "O 1.971", "O 1.978"], "atoms_near_the_dopant_ang": ["Si 0.000 0.000 0.000", "O -1.360 -0.785 -0.542", "O 0.000 1.571 -0.542", "O 1.360 -0.785 -0.542", "O 0.000 0.000 1.663", "Zn -1.654 -0.955 2.605", "Zn 0.000 1.910 2.605", "Zn 1.654 -0.955 2.605", "O 0.000 0.000 -3.244", "Zn -1.608 -0.928 -2.672", "Zn 0.000 1.857 -2.672", "Zn 1.608 -0.929 -2.672", "Zn -3.259 0.033 0.001", "Zn 1.601 -2.839 0.001", "Zn -1.601 -2.839 0.001", "Zn 1.658 2.806 0.001", "Zn -1.658 2.806 0.001", "Zn 3.259 0.033 0.001", "O -3.219 0.005 1.952", "O 1.605 -2.791 1.952", "O -1.605 -2.791 1.952", "O 1.614 2.785 1.952", "O -1.614 2.785 1.952", "O 3.219 0.005 1.952", "O 0.000 -3.732 -0.652", "O 3.232 1.866 -0.652", "O -3.232 1.866 -0.652"]}, "lattice_strain": {"method": "r²SCAN in VASP 6.6.1 (our patched build): the doped cell's stress, less the undoped cell's and corrected for the plane waves' cutoff and the forces left on its atoms, over the host's stiffness. This is the strain that would free the cell, to first order, averaged over the dopant's orientations. It includes the free carriers' own effect. The bands below are at the undoped lattice, and the gap's further change is the undoped host's under this strain, in r²SCAN.", "known_error": "Against measured lattices, for 17 dopants in Si, Ge, diamond, GaAs, GaSb and two oxides, the median error in the strain over the dopants' density was 0.25 Å³, or 9%, with every sign right, which passed our check. In those oxides, Nb's in SrTiO₃ was 1% too large, and Sn's in In₂O₃ 37% too small. It has no layered host.", "mean_linear_strain_percent": 0.063, "by_axis_percent": {"across c": 0.018, "along c": 0.155}, "linear_strain_over_the_dopants'_density_ang3": 1.08, "gap's_further_change_eV": -0.005}, "bands": {"method": "Each method is a self-consistent run in VASP 6.6.1 (our patched build) on the structure above, with a Gaussian smearing of 0.08 eV and no spin–orbit coupling. Our own script unfolds its orbitals by projecting them on the host's Bloch states. A doped cell's band edge is where most of the weight of the host's edge state has gone, so the dopant's own states may lie in the gap beyond it. Where the dopant splits degenerate states, an edge or valley is the mean of those that fold onto one k-point of the cell. Changes are from the same cell with no dopant, and an edge's own shift is against the mean potential at the cores of the host's atoms beyond the dopant's neighbours. A share on an atom is that of the weight within all the atoms' spheres. Carriers count as free where over half of their orbital (or 35%, if that gives a whole number of them) lies on the host's few states nearest the edge, or nearly all on its nearest dozen, and the edge itself holds some. Two filled orbitals that share one such state evenly count as one. The plane waves reach 430 eV, with the PAW files O_GW, Si_GW and Zn_GW. The undoped host's Fermi surface for that many carriers comes from fine k-meshes of its primitive cell, in the same method, at 0 K, and gives the rigid bands' values. The unfolded band's shift and slope at one pair of k-points then give the values with the dopant, and those with the same carriers in a uniform background in its place. Those points lie away from the array's Bragg planes, on HSE06's surface for the nearest of 0.5, 1, 2 or 3 carriers in the cell. An ordered array also slows an orbital just by mixing in the host's states that it folds nearby, as a random alloy wouldn't. So the slope is divided by that which the same mixture of up to 14 of the nearest would have in the rigid bands. The Fermi level and the edges keep the array's repulsion between those states, except among nearly level ones, whose mean is taken. The optical mass is ne²/ε₀ωp², with ωp unscreened, so a measured plasma edge lies lower by about √ε∞. It has no enhancement by phonons. None of these functionals has the carriers' dynamical screening, which narrows a real doped crystal's gap, and only the hybrid has part of their exchange. The absorption edge is the lowest vertical transition that the carriers don't block, whether or not it's allowed, with no excitons or band tails. The band that holds no carriers is taken to shift as its edge does. The array folds host states near the conduction edge onto each other, and the dopant's self-consistent potential mixes them. The scattering potential is the root-mean-square matrix element between those that first become nearly level, about 0.54 eV from the edge and 0.40 Å⁻¹ apart, times the cell's volume. Where a second band is nearly level at the same wavevector, the mean includes the element with it too, which may be zero by symmetry. In the Born approximation the rate of scattering between them goes as its square. It isn't a mobility, and says nothing of scattering between other states. It's left out where the dopant mixes them strongly with further levels.", "known_error": "The masses missed our check against measured plasma energies: for 10 pairs of host and dopant, HSE06's median error was 32%, and the meta-GGAs' 19 to 34%. In HSE06, Mo in In₂O₃ got no mass, and counts as a miss. P in Ge was within 1%, Sn in In₂O₃ about 10% too light, C in GaAs 45% too heavy, and Nb in SrTiO₃ 65% too light. Two labs' masses for Al in ZnO themselves differ by a factor of 1.8. The rise of the absorption edge, or of the Fermi level over the valence edge, missed our check: for 10 donors in oxides and GaN, HSE06's was always above the measured one, by a median of 0.24 eV, or 82%, and the meta-GGAs' by 0.23 to 0.29 eV. It had the right order in 39 of the 41 pairs of one lab's samples that differ by over 0.05 eV. The gap's narrowing by carriers missed our check: for Si in β-Ga₂O₃ and Zn in GaAs, HSE06 gave only about 12% of that inferred from measurements, and the meta-GGAs about 5%. In our tests on F in ZnO and Al in Si, a cutoff of 620 eV with finer grids moved the meta-GGAs' change of gap, Fermi level and mass by at most 1%. For Al in 54 atoms of Si, a finer k-mesh moved HSE06's by 3%, 1% and under 1%. The array's shape matters. For 147 dopants in two shapes of cell, scaled to one concentration, r²SCAN's change of gap differed by a median of 0.012 eV (28% of it), and for one in ten by over 0.04 eV, or more than its own size. Between two shapes of cell, for 120 donors and acceptors in r²SCAN, the dopant's effect on the Fermi level differed by a median of 0.006 eV (2% of its depth), and for one in ten by over 0.04 eV (9%). Its effect on the mass differed by under 4% of the mass for nine in ten.", "r²SCAN, a meta-GGA": {"k_mesh": "3×3×3, through Γ", "spin": "It was run without spin.", "outcome": "Each dopant gives 2 free electrons to the host's conduction band, or 1.2×10²¹ cm⁻³.", "undoped_gap_eV": 1.232, "gap_change_eV": -0.053, "conduction_edge": {"shift_eV": -0.068, "weight_kept_percent": 98, "on_the_dopant_percent": 0.5}, "valence_edge": {"shift_eV": -0.015, "weight_kept_percent": 92, "on_the_dopant_percent": 0.0, "split_between": [{"shift_eV": -0.309, "weight_percent": 17}, {"shift_eV": 0.055, "weight_percent": 73}]}, "free_electrons": {"with_the_dopant": {"fermi_level_above_the_conduction_edge_eV": 1.216, "fermi_level_above_the_valence_edge_eV": 2.396, "absorption_edge's_rise_eV": 1.298, "optical_mass_in_electron_masses": 0.471, "unscreened_plasma_energy_eV": 1.86}, "undoped_in_a_uniform_background": {"gap_change_eV": -0.025, "fermi_level_above_the_conduction_edge_eV": 1.222, "absorption_edge's_rise_eV": 1.332, "optical_mass_in_electron_masses": 0.469, "unscreened_plasma_energy_eV": 1.86}, "undoped_with_rigid_bands": {"fermi_level_above_the_conduction_edge_eV": 1.216, "absorption_edge's_rise_eV": 1.35, "optical_mass_in_electron_masses": 0.47, "optical_mass_by_axis": {"across c": 0.477, "along c": 0.457}, "unscreened_plasma_energy_eV": 1.86, "states_at_the_fermi_level_per_eV_cm3": 2e+21}, "rigid_bands'_change_with_spin_orbit_coupling": {"fermi_level's_depth_eV": 0.001, "optical_mass_percent": 0}}, "band_at_the_fermi_surface": {"slope_over_the_undoped_band's": 1.0, "with_only_the_seven_nearest_put_down_to_the_array": 1.0, "with_the_array's_own_slowing": 0.99, "weight_kept_percent": 97, "on_the_dopant_percent": 0.3, "on_the_replaced_atom_when_undoped_percent": 0.6}, "scattering_potential_for_electrons_eV_ang3": 95.0}, "TASK, a meta-GGA made for band gaps": {"k_mesh": "3×3×3, through Γ", "spin": "It was run without spin.", "outcome": "Each dopant gives 2 free electrons to the host's conduction band, or 1.2×10²¹ cm⁻³.", "undoped_gap_eV": 2.066, "gap_change_eV": -0.094, "conduction_edge": {"shift_eV": -0.105, "weight_kept_percent": 98, "on_the_dopant_percent": 0.5}, "valence_edge": {"shift_eV": -0.011, "weight_kept_percent": 92, "on_the_dopant_percent": 0.0, "split_between": [{"shift_eV": -0.315, "weight_percent": 17}, {"shift_eV": 0.062, "weight_percent": 73}]}, "free_electrons": {"with_the_dopant": {"fermi_level_above_the_conduction_edge_eV": 1.149, "fermi_level_above_the_valence_edge_eV": 3.121, "absorption_edge's_rise_eV": 1.193, "optical_mass_in_electron_masses": 0.46, "unscreened_plasma_energy_eV": 1.88}, "undoped_in_a_uniform_background": {"gap_change_eV": -0.061, "fermi_level_above_the_conduction_edge_eV": 1.149, "absorption_edge's_rise_eV": 1.226, "optical_mass_in_electron_masses": 0.458, "unscreened_plasma_energy_eV": 1.88}, "undoped_with_rigid_bands": {"fermi_level_above_the_conduction_edge_eV": 1.139, "absorption_edge's_rise_eV": 1.277, "optical_mass_in_electron_masses": 0.46, "optical_mass_by_axis": {"across c": 0.467, "along c": 0.446}, "unscreened_plasma_energy_eV": 1.88, "states_at_the_fermi_level_per_eV_cm3": 2e+21}}, "band_at_the_fermi_surface": {"slope_over_the_undoped_band's": 1.0, "with_only_the_seven_nearest_put_down_to_the_array": 1.0, "with_the_array's_own_slowing": 0.99, "weight_kept_percent": 97, "on_the_dopant_percent": 0.3, "on_the_replaced_atom_when_undoped_percent": 0.6}, "scattering_potential_for_electrons_eV_ang3": 130.0}, "LAK, a meta-GGA made for gaps and bonding": {"k_mesh": "3×3×3, through Γ", "spin": "It was run without spin.", "outcome": "Each dopant gives 2 free electrons to the host's conduction band, or 1.2×10²¹ cm⁻³.", "undoped_gap_eV": 1.463, "gap_change_eV": -0.048, "conduction_edge": {"shift_eV": -0.062, "weight_kept_percent": 98, "on_the_dopant_percent": 0.5}, "valence_edge": {"shift_eV": -0.014, "weight_kept_percent": 91, "on_the_dopant_percent": 0.0, "split_between": [{"shift_eV": -0.308, "weight_percent": 18}, {"shift_eV": 0.057, "weight_percent": 73}]}, "free_electrons": {"with_the_dopant": {"fermi_level_above_the_conduction_edge_eV": 1.182, "fermi_level_above_the_valence_edge_eV": 2.598, "absorption_edge's_rise_eV": 1.268, "optical_mass_in_electron_masses": 0.47, "unscreened_plasma_energy_eV": 1.86}, "undoped_in_a_uniform_background": {"gap_change_eV": -0.009, "fermi_level_above_the_conduction_edge_eV": 1.185, "absorption_edge's_rise_eV": 1.309, "optical_mass_in_electron_masses": 0.469, "unscreened_plasma_energy_eV": 1.86}, "undoped_with_rigid_bands": {"fermi_level_above_the_conduction_edge_eV": 1.181, "absorption_edge's_rise_eV": 1.315, "optical_mass_in_electron_masses": 0.469, "optical_mass_by_axis": {"across c": 0.475, "along c": 0.458}, "unscreened_plasma_energy_eV": 1.86, "states_at_the_fermi_level_per_eV_cm3": 2e+21}}, "band_at_the_fermi_surface": {"slope_over_the_undoped_band's": 1.0, "with_only_the_seven_nearest_put_down_to_the_array": 1.0, "with_the_array's_own_slowing": 0.99, "weight_kept_percent": 97, "on_the_dopant_percent": 0.3, "on_the_replaced_atom_when_undoped_percent": 0.6}, "scattering_potential_for_electrons_eV_ang3": 110.0}, "no_result": {"HSE06": "It wasn't run in this cell."}, "agreement": "The methods agree on the number of free carriers. At the undoped lattice the gap narrows in r²SCAN, TASK and LAK. Against the rigid bands', the optical mass changes by no more than 8% in r²SCAN, TASK and LAK."}, "run_times": ["PBEsol relaxation of a doped cell in VASP, 12 runs (32 to 72 atoms): 100 to 1,597 s each on 8 vCPUs (AMD EPYC, Intel Xeon).", "r²SCAN relaxation of a doped cell in VASP, 7 runs (32 to 144 atoms): 1,709 to 6,515 s each on 32 vCPUs (AMD EPYC, Intel Xeon).", "r²SCAN relaxation of a doped cell in VASP, 4 runs (32 atoms): 784 to 2,839 s each on 16 vCPUs (AMD EPYC, Intel Xeon).", "r²SCAN bands of the doped cell in VASP (144 atoms): 2,656 s on 32 vCPUs (AMD EPYC).", "r²SCAN bands of the undoped cell in VASP (144 atoms): 1,624 s on 32 vCPUs (AMD EPYC).", "r²SCAN bands of the undoped cell with carriers in a uniform background in VASP (144 atoms): 2,661 s on 32 vCPUs (AMD EPYC).", "TASK bands of the doped cell in VASP (144 atoms): 3,340 s on 32 vCPUs (Intel Xeon).", "TASK bands of the undoped cell in VASP (144 atoms): 3,917 s on 32 vCPUs (AMD EPYC).", "TASK bands of the undoped cell with carriers in a uniform background in VASP (144 atoms): 2,186 s on 32 vCPUs (Intel Xeon).", "LAK bands of the doped cell in VASP (144 atoms): 3,300 s on 32 vCPUs (AMD EPYC).", "LAK bands of the undoped cell in VASP (144 atoms): 1,735 s on 32 vCPUs (AMD EPYC).", "LAK bands of the undoped cell with carriers in a uniform background in VASP (144 atoms): 2,028 s on 32 vCPUs (AMD EPYC).", "r²SCAN stress of the doped cell in VASP (144 atoms): 2,247 s on 32 vCPUs (Intel Xeon).", "r²SCAN stress of the undoped cell in VASP (144 atoms): 1,878 s on 32 vCPUs (Intel Xeon)."]}